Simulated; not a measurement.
{"formula": "CsPbSbBr6", "space_group": "P312", "property": "spin–orbit splittings at the band edges", "method": {"name": "r²SCAN with spin–orbit coupling", "program": "dft", "known_error": "In our tests on 11 semiconductors with no atom heavier than tellurium, r²SCAN's split-off energies were typically 5% under the measured ones (in Carrier and Wei, arXiv:cond-mat/0403409), while its gaps are usually too narrow, and its spin splittings have had only one test against measurement (Sakano et al., arXiv:1205.3005)."}, "notes": ["The bands, and so the gap, were made self-consistent with spin–orbit coupling, with no atom moved.", "The remaining notes are on the crystal's structure and ground state.", "Without spin–orbit coupling, the gap in r²SCAN+rVV10 of a halide of Tl or Pb is typically about 10% too narrow.", "With spin–orbit coupling a gap in r²SCAN+rVV10 is usually too narrow, so it needn't be nearer the real one than the gap without."], "caution": "Some of these results are doubtful; see the notes after them.", "structure": {"cell": {"a": 7.604, "c": 7.468}, "sites": [["Cs", "1a", 0, 0, 0], ["Pb", "1d", "1/3", "2/3", 0.5], ["Sb", "1f", "2/3", "1/3", 0.5], ["Br", "6l", 0.3925, 0.0205, 0.7285]], "relaxed_in": "r²SCAN+rVV10", "starting_structure": "a guess, made by putting other elements into a known structure and scaling its cell"}, "values": {"r²SCAN_gap_without_the_coupling_eV": 3.1, "r²SCAN_gap_with_the_coupling_eV": 2.74, "valence_top_at": "H", "conduction_bottom_at": "A", "valence_spin_splitting_meV": 45, "conduction_spin_splitting_meV": 0, "conduction_spin_splitting_coefficient_α_eV_Å": "under 0.05"}, "ground_state": {"method": "r²SCAN+rVV10", "program": "dft", "energy_above_hull_meV_per_atom": 73, "magnetic_order": "none"}, "notes_on_the_results": {"notes": ["Without the coupling, the conduction edge at A has three levels within 423 meV. With it, the second pair of levels there lies 712 meV higher than the first, and the third 926 meV higher. The closest fit to one threefold level has a split-off energy of 726 meV. That doesn't count as a value, since levels so far apart may be unrelated, and fit by chance.", "Without the coupling, the valence edge isn't a threefold level that lies clear of the other bands, so it gets no split-off energy.", "Spins at the valence edge: the band's two branches lie 45 meV apart, with their spins along [0 0 1]. The edge is a valley away from the k-points at which time reversal makes them meet, so it has no linear coefficient. Of such points the band comes nearest to the edge at A, 20 meV lower, near which its branches part by 2αk, with α of 0.09 eV Å across [0 0 1] and under 0.05 along it.", "Spins at the conduction edge: the band's two branches lie within 1 meV of each other. Near A they have no splitting that is linear in k, or one with a coefficient under 0.05 eV Å. The fit gives about 0.049, which is too small to be resolved here."]}, "run_times": {"this_property": ["r²SCAN single point, 2 runs (9 atoms): 8 s (3×3×3 k-mesh) and 12 s (5×5×5 k-mesh) on 4 vCPUs (Intel Xeon).", "r²SCAN single point with band energies, 2 runs (9 atoms, 3×3×3 k-mesh): 12 s (bands at 15 k-points) and 17 s (bands at 40 k-points) on 4 vCPUs (Intel Xeon).", "r²SCAN+SOC single point with band energies (9 atoms, 3×3×3 k-mesh, with a search for the band edges over many further k-points): 36 s on 16 vCPUs (Intel Xeon).", "Together these used 13 vCPU-minutes."]}}